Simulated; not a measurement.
{"formula": "Pt3Ag", "space_group": "Pm-3m", "property": "lattice thermal conductivity", "of": {"temperature_K": 300}, "method": {"name": "the phonons' Boltzmann equation with three-phonon, four-phonon and isotope scattering but none by electrons, and wave-like tunnelling between branches, on forces from r²SCAN", "program": "The DFT code, phono3py 4.13 and FourPhonon 1.3, with our own scripts for the force constants", "known_error": "In our test on six metals, against the lattice's part in published calculations that have the electrons' scattering, three came within 15% and three were about 2 to 4 times too high, and four carbides and nitrides that we checked for their high values were 4 to 9 times too high."}, "notes": ["The conductivity is a mean over directions, for the perfect lattice as it is at 0 K, whether or not that survives to this temperature.", "The force constants were fitted to the forces in 72 randomly displaced supercells, without the long-range forces of Born charges, which need a gap.", "In r²SCAN the crystal has no gap, or one of under 0.1 eV. Heat that electrons carry, which is most of a good metal's, is left out, and so is their scattering of phonons. In our test, InAs, InSb and black phosphorus, whose calculated gaps are under 0.1 eV, came within 13% of their measured conductivities. Cu, TiC and θ-TaN came within 15% of the lattice's part in published calculations that have that scattering, but W was 4 times as high. Al was about 2 to 3.5 times as high as published even without it. TiN, HfN, TaC and NbC, which were checked for their high values, were 4 to 9 times as high as published lattice parts.", "The strongest bonds set the cubic forces' share, which says little of a loosely held atom.", "The carriers' medians are weighted by the heat that each mode carries, and that of the free path needn't be the product of the other two. These medians follow whichever modes still carry the heat, so more scattering can raise them.", "Branches are counted from the lowest at each wavevector.", "The phonons' mesh has 3,375 wavevectors, and a listed mode's share of the heat is that of all its equivalent wavevectors together. The modes nearest Γ also stand for the longer waves that the mesh misses, so their shares, and those of the lowest frequencies, depend on the mesh.", "Tunnelling between branches is in the conductivity, and is left out of the shares of the heat and of the medians. Tunnelling isn't calculated again for any figure in grains, with one isotope or without four-phonon scattering.", "The grains' walls are taken to scatter every phonon.", "The heat capacity and the diffusivity too are the vibrations' alone.", "The supercells' electrons are smeared by 0.2 eV, which weakens any anomaly that comes from the Fermi surface.", "Wavevectors q are in the reciprocal axes of the conventional cell.", "The values leave out spin–orbit coupling.", "The remaining notes are on the crystal's structure and ground state.", "A real form can lie above another if it is made at high pressure or temperature. DFT can also misrank two forms, as r²SCAN puts rutile above anatase, and hcp Co above bcc."], "caution": "The crystal's structure or ground state is in some doubt; see the notes after the results.", "structure": {"cell": {"a": 3.968}, "sites": [["Pt", "3c", 0, 0.5, 0.5], ["Ag", "1a", 0, 0, 0]], "relaxed_in": "r²SCAN", "starting_structure": "a calculated one from the Materials Project"}, "values": {"conductivity_W_per_m_K": 5.3, "isotopically_pure_conductivity_W_per_m_K": 5.3, "conductivity_in_100_nm_grains_W_per_m_K": 4.1, "lattice_thermal_diffusivity_mm2_per_s": 2.1, "isochoric_heat_capacity_MJ_per_m3_K": 2.57, "heat_carriers": {"median_free_path_nm": 12, "median_speed_km_per_s": 1.7, "median_lifetime_ps": 5.8, "percent_of_heat_capacity_that_carries_half_the_heat": 4.3}, "frequency_below_which_heat_is_carried_cm-1": {"50%": 61, "90%": 120}, "percent_of_heat_by_frequency_cm-1": {"0 to 40": 28, "40 to 60": 20, "60 to 80": 16, "80 to 100": 14, "100 to 120": 11, "120 to 140": 6, "over 140": 4}, "percent_of_heat_by_branch": {"1": 20, "2": 18, "3": 35, "4": 5, "5": 4, "6": 2, "7 to 12": 16}, "modes_that_carry_the_most_heat": [{"branch": 3, "at": "q = (1/15, 0, 0)", "equivalent_wavevectors": 6, "frequency_cm-1": 21, "speed_km_per_s": 3.8, "lifetime_ps": 110, "percent_of_heat": 6.9}, {"branch": 3, "at": "q = (1/15, 1/15, 0)", "equivalent_wavevectors": 12, "frequency_cm-1": 32, "speed_km_per_s": 3.9, "lifetime_ps": 46, "percent_of_heat": 5.0}, {"branch": 3, "at": "q = (2/15, 1/15, 0)", "equivalent_wavevectors": 24, "frequency_cm-1": 48, "speed_km_per_s": 3.6, "lifetime_ps": 22, "percent_of_heat": 3.3}, {"branch": 3, "at": "q = (1/15, 1/15, 1/15)", "equivalent_wavevectors": 8, "frequency_cm-1": 39, "speed_km_per_s": 3.9, "lifetime_ps": 31, "percent_of_heat": 2.1}, {"branch": 3, "at": "q = (2/15, 1/15, 1/15)", "equivalent_wavevectors": 24, "frequency_cm-1": 54, "speed_km_per_s": 3.7, "lifetime_ps": 13, "percent_of_heat": 1.9}, {"branch": 3, "at": "q = (2/15, 0, 0)", "equivalent_wavevectors": 6, "frequency_cm-1": 42, "speed_km_per_s": 3.6, "lifetime_ps": 36, "percent_of_heat": 1.5}, {"branch": 3, "at": "q = (1/5, 1/15, 0)", "equivalent_wavevectors": 24, "frequency_cm-1": 66, "speed_km_per_s": 3.4, "lifetime_ps": 11, "percent_of_heat": 1.3}, {"branch": 1, "at": "q = (2/15, 1/15, 0)", "equivalent_wavevectors": 24, "frequency_cm-1": 21, "speed_km_per_s": 1.9, "lifetime_ps": 23, "percent_of_heat": 0.9}], "heat_capacity_weighted_anharmonic_linewidth_percent_of_frequency": 1.8, "cubic_forces_at_classical_thermal_displacements_percent_of_harmonic": 16, "four_phonon_percent_of_heat_carrying_phonons_scattering": 9, "tunnelling_percent_of_conductivity": 3}, "ground_state": {"method": "r²SCAN", "program": "dft", "energy_above_hull_meV_per_atom": 44, "magnetic_order": "none"}, "notes_on_the_results": {"notes": ["The conductivity would be 11% higher without four-phonon scattering, and 3% lower in the relaxation-time approximation.", "Our own correction for the longest sound waves, which phono3py's mesh samples poorly, gives 7% of the conductivity.", "A separate calculation of its harmonic spectrum, by frozen waves, found no imaginary mode at its own wavevectors.", "The remaining notes are on the crystal's structure and ground state.", "Another structure of this formula, one from Alexandria in space group R-3m, lies 16 meV per atom below the crystal."]}, "run_times": {"this_property": ["Drawing of randomly displaced supercells: 1 s on 4 vCPUs (AMD EPYC).", "r²SCAN single point, 68 runs: from 12 s (20 atoms, 60 k-points) to 44 s (32 atoms, 80 k-points) on 16 vCPUs, summing to 25 min.", "r²SCAN single point, 8 runs (16 atoms): from 22 s (4×4×4 k-mesh) to 30 s (75 k-points) on 4 vCPUs (AMD EPYC), summing to 3.7 min.", "phono3py and FourPhonon, phonon Boltzmann transport with three-phonon scattering and randomly sampled four-phonon processes, after a fit of force constants to given forces (4 atoms, 3,375 three-phonon q-points): 2.1 min on 16 vCPUs (AMD EPYC).", "Together these used 7.5 vCPU-hours."]}}